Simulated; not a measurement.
{"formula": "Bi10O12(SeO4)3", "space_group": "C2", "property": "doping limits", "method": {"name": "r²SCAN supercells of the charged native defects, at one k-point, corrected for their size, and set against HSE06's band edges", "program": "VASP 6.6.1, with our DFT code for the band edges and the permittivity, and pydefect 0.10.1 for the correction", "known_error": "Where two crystals' limits differed by 0.75 eV or more, the one with the lower value had reached the higher measured carrier density in 26 of 26 p-type pairs, mostly against three oxides, and 36 of 47 n-type ones, and in wide gaps the limits can be too hopeful by 0.7 eV or more."}, "notes": ["A limit is the Fermi level at which the first of these native defects costs nothing, and says nothing of whether a dopant dissolves or is shallow.", "The remaining notes are on the crystal's structure and ground state.", "With spin–orbit coupling a gap in r²SCAN is usually too narrow, so it needn't be nearer the real one than the gap without."], "caution": "The crystal's structure or ground state is in some doubt; see the notes after the results.", "structure": {"cell": {"a": 23.791, "b": 5.706, "c": 8.502, "beta": 97}, "sites": [["Bi", "4c", 0.0347, 0, 0.3156], ["Bi", "4c", 0.077, 0.4985, 0.5877], ["Bi", "4c", 0.1463, 0.4959, 0.2398], ["Bi", "4c", 0.1933, 0.9236, 0.5443], ["Bi", "4c", 0.2412, 0.4961, 0.8152], ["Se", "2a", 0, 0.4875, 0], ["Se", "4c", 0.1304, 0.9728, 0.9177], ["O", "2b", 0, 0.2064, 0.5], ["O", "2b", 0, 0.7231, 0.5], ["O", "4c", 0.0201, 0.3278, 0.8553], ["O", "4c", 0.0526, 0.6543, 0.079], ["O", "4c", 0.0798, 0.9031, 0.7759], ["O", "4c", 0.1007, 0.274, 0.3942], ["O", "4c", 0.1077, 0.7578, 0.4154], ["O", "4c", 0.1127, 0.0972, 0.0794], ["O", "4c", 0.1686, 0.7366, 0.9735], ["O", "4c", 0.1739, 0.1518, 0.8371], ["O", "4c", 0.1771, 0.5726, 0.6336], ["O", "4c", 0.2207, 0.7593, 0.3395], ["O", "4c", 0.2235, 0.2758, 0.3129]], "relaxed_in": "r²SCAN", "starting_structure": "a guess, made by putting other elements into another crystal's structure, and relaxing or resizing it with learned potentials"}, "values": {"host_band_gap_eV": 3.91, "p_type_limit_above_valence_band_eV": 1.59, "n_type_limit_below_conduction_band_eV": null, "growth_for_these_limits": "the one that needs the least gas"}, "ground_state": {"method": "r²SCAN", "program": "our DFT code", "energy_above_hull_meV_per_atom": 0, "magnetic_order": "none"}, "notes_on_the_results": {"notes": ["The limits are from vacancies of Bi, Se and O; the vacancy of a whole SeO₄ ion; interstitial Bi, Se and O; the antisites O on Bi, O on Se, Bi on O, Se on O and Se on Bi. Of the sites of Bi and O, only three each were calculated. Net charges are in brackets, with any spin. With its electrons paired, each is taken at its usual charges, or, if it has none, at growing charges of both signs, up to one that is too great for it, and beyond 4 only as far as its ions' full charges lead. Unpaired electrons are tried where one of those states has a level for them. A listed state needn't be the defect's stable one anywhere in the gap, and at a high charge may include carriers that the host traps beside it. No molecular ion was calculated as an interstitial. The supercell has 74 atoms, and its images lie 10.2 Å apart. There, at one mean-value k-point, away from Γ, VASP relaxed 179 defect structures with PBEsol, and then, with r²SCAN, each defect's best at each charge that it held. A relaxation stops, often at its first step in the second functional, once it is predicted to gain under 4 meV more in the first or 8 meV in the second, and that gain is counted. One that runs out of steps may have up to 50 meV left. The size correction (after Kumagai and Oba) uses a static permittivity of 20 to 44 by axis.", "Aligned by the mean electrostatic potential, HSE06's valence-band top lies 0.51 eV below r²SCAN's, and its conduction-band bottom 0.29 eV above r²SCAN's, whose gap is 3.10 eV with the supercell's settings. These values leave out spin–orbit coupling, which narrows the ground state's gap by 0.28 eV. The chemical potentials are bounded by the crystal's competing phases, calculated in our DFT code with r²SCAN at 0 K, and by O₂ at 1000 K and 1 bar, with free energies from CODATA and the NIST-JANAF tables. Any lower form of its own formula is ignored.", "p-type limit: 1.59 eV, counted from the valence-band top into the gap. With the Fermi level there, the SeO₄ vacancy (2+) costs nothing. This is with chemical potentials, counted from the elements at 0 K, of −2.31 eV for Bi, −1.91 eV for Se and −0.62 eV for O, in equilibrium with solid Bi₁₄O₂₀(SeO₄) (structure by analogy) and solid Bi₂O₂(SeO₃) from the Materials Project. By these energies the crystal can't form from O₂ at 1000 K and 1 bar (−1.10 eV for O), so the growth that needs the least of that gas is taken, whether or not it is the best. For p-type doping it is usually the worst. The limit depends on how stable solid Bi₁₄O₂₀(SeO₄) really is, for which only a predicted structure was used.", "In that growth, with the Fermi level at the valence-band top, the formation energies, in the order in which the donors would pin it, are −3.19 eV for the SeO₄ vacancy (2+), −1.23 eV for Se on Bi (+), −2.26 eV for the O vacancy (2+), −2.46 eV for Se on Bi (3+), −1.99 eV for interstitial Bi (3+), −1.28 eV for Se on Bi (2+, spin 1/2), −3.13 eV for interstitial Bi (5+), −1.57 eV for Bi on O (3+), −0.85 eV for Se on O (4+), −0.77 eV for interstitial Se (6+), 0.00 eV for interstitial Se (4+), 0.23 eV for Se on O (3+, spin 1/2), 0.62 eV for interstitial Bi (2+, spin 1/2), 1.08 eV for interstitial Se (3+, spin 1/2), 0.82 eV for Bi on O (2+, spin 1/2), 1.34 eV for O on Bi (3+), 0.96 eV for Se on O (2+), 2.52 eV for O on Se (4+), 1.82 eV for O on Bi (2+, spin 1/2), 4.12 eV for O on Se (2+), 2.59 eV for O on Bi (+), 2.93 eV for Se on O (+, spin 1/2), 3.14 eV for Bi on O (+) and 4.44 eV for O on Se (+, spin 1/2). For a lower form of interstitial Se (6+), a lower form of interstitial Se (4+), a lower form of Bi on O (+), Bi on O (5+), a lower form of Se on O (4+) and Se on O (6+) there is only a rough estimate from PBEsol, by which each would pin the Fermi level later. Around the SeO₄ vacancy (2+), its 8 nearest Bi (at first 3.81 to 4.15 Å away) move about 0.05 Å outwards, and its 4 nearest Se (at first 4.25 to 4.42 Å away) move about 0.05 Å inwards, counted from where the ion's middle was.", "n-type limit: not settled, since the whole cell rearranged around O on Se (8−), which might pin first. The structures that did settle put it at 1.72 eV or more, counted from the conduction-band bottom into the gap. With the Fermi level at that value, interstitial O (2−) costs nothing. This is in the same growth. The limit depends on how stable solid Bi₁₄O₂₀(SeO₄) really is, for which only a predicted structure was used.", "In that growth, with the Fermi level at the conduction-band bottom, the formation energies, in the order in which the acceptors would pin it, are −3.44 eV for interstitial O (2−), −4.77 eV for the Bi vacancy (3−), −7.09 eV for O on Bi (5−), −7.90 eV for the Se vacancy (6−), −5.95 eV for the Se vacancy (5−, spin 1/2), −3.56 eV for O on Bi (3−), −4.40 eV for O on Bi (4−, spin 1/2), −3.81 eV for O on Se (4−), −0.80 eV for interstitial O (−, spin 1/2), −2.14 eV for O on Se (3−, spin 1/2), −1.30 eV for O on Bi (2−, spin 1/2), −0.25 eV for Se on O (3−, spin 1/2), −0.14 eV for O on Se (2−, spin 1), 0.58 eV for Se on O (2−), 1.97 eV for Bi on O (3−), 1.06 eV for O on Bi (−), 2.90 eV for Bi on O (2−, spin 1/2), 2.80 eV for Se on O (−, spin 1/2), 3.53 eV for O on Se (−, spin 3/2) and 3.58 eV for Bi on O (−). For O on Se (6−), a lower form of Bi on O (3−), a lower form of Se on O (2−) and Se on O (4−) there is only a rough estimate from PBEsol, by which each would pin the Fermi level later. Interstitial O (2−) has 3 Bi at 2.20 to 2.35 Å and 1 O at 2.62 Å, and one O atom has moved 0.7 Å away from it.", "HSE06 often falls short in a gap this wide. DD-RSH-CAM, a hybrid whose exact exchange follows the crystal's screening in r²SCAN, puts the band edges 4.8 eV apart, by our DFT code and without spin–orbit coupling. In oxides that is often 0.5 eV or more too wide. With its edges in place of HSE06's, the same defects would give a p-type limit of 2.18 eV. In our tests on four oxides and nitrides, published n-type limits lay within about 0.2 eV of DD-RSH-CAM's, and three p-type ones between the two hybrids'.", "Interstitial Bi (4+), interstitial Se (5+), O on Se (3+), Se on O (8+) and Se on O (7+) are left out, since each doesn't hold that charge here, and takes electrons from the valence band or from distant atoms. Whether a defect holds a charge was tested only in PBEsol or r²SCAN, so a state that is left out might be held with the Fermi level between r²SCAN's band edge and HSE06's. A hole or an electron in a wide orbital that is made of a band's own states is taken to move with that band's edge from r²SCAN to HSE06. The formation energies above include that change, which is 0.51 eV for Se on Bi (2+, spin 1/2).", "The remaining notes are on the crystal's structure and ground state.", "The ground state's band edges weren't searched for again with spin–orbit coupling, so its gap with that may be too wide.", "Without spin–orbit coupling, a wide gap in r²SCAN of an oxide of Bi is typically within about 10% of the measured edge of absorption."]}, "run_times": {"this_property": ["Our DFT code, r²SCAN single point, 2 runs (37 atoms): 15 s (25 k-points) and 37 s (80 k-points) on 16 vCPUs (AMD EPYC).", "Our DFT code, HSE06 single point with band energies (37 atoms, 15 k-points, bands at 6 k-points): 19 min on 16 vCPUs (Intel Xeon).", "Our DFT code, r²SCAN single point with band energies (37 atoms, 36 k-points, bands at 4 k-points): 30 s on 16 vCPUs (Intel Xeon).", "Our DFT code, r²SCAN DFPT Γ-point phonons, permittivity and Born charges with their ground state (37 atoms, 25 k-points, further k-points of its own for the field's response): 4.6 min on 16 vCPUs (AMD EPYC).", "Our DFT code, r²SCAN DFPT Γ-point phonons with their ground state (37 atoms, 80 k-points): 14 min on 16 vCPUs (AMD EPYC).", "pydefect, finite-size charge corrections, 225 runs: 2 to 4 s each on 4 vCPUs, summing to 7.9 min.", "Our DFT code, r²SCAN DFPT permittivity and Born charges with their ground state (37 atoms, 25 k-points, further k-points of its own for the field's response): 78 s on 16 vCPUs (Intel Xeon).", "Our DFT code, RPA@r²SCAN dielectric matrix at one q-point with its ground state (37 atoms, 3 k-points, 2,390 empty bands, 100 eV screening cutoff): 7.1 min on 16 vCPUs (Intel Xeon).", "Our DFT code, DD-RSH-CAM single point (37 atoms, 15 k-points): 5.3 min on 16 vCPUs (Intel Xeon).", "Our DFT code, DD-RSH-CAM's screened stand-in single point with band energies (37 atoms, 15 k-points, bands at 6 k-points): 13 min on 16 vCPUs (Intel Xeon).", "Its runs, timed or not, include those on the perfect crystal, and any on an element, but not those behind its hull of competing phases."]}}